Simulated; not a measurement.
{"formula": "Ir3Si", "space_group": "I4/mcm", "property": "dilute substitutional solute", "of": {"solute": "Ga"}, "method": {"name": "r²SCAN supercell, relaxed in a fixed cell and corrected for its strain", "program": "dft", "known_error": "In pure non-magnetic metals, plain r²SCAN missed 22 measured heats of solution by 0.13 eV on average and up to 0.5, 32 changes of volume by 0.6 Å³ and up to 3.8, with transition metals' the worst, and 18 bindings with a vacancy by 0.07 eV and up to 0.2, and all three heats at saturation were 0.3 to 0.7 eV too high; no compound was checked."}, "notes": ["One atom of Ga took the place of one of Si or Ir in a supercell of 64 atoms that repeats every 10.5 Å, and the atoms were relaxed in the fixed cell. Each of three unlike sites was calculated.", "An element's sites are numbered in the order in which the structure lists them.", "The values leave out spin–orbit coupling."], "structure": {"cell": {"a": 5.244, "c": 7.978}, "sites": [["Ir", "4a", 0, 0, 0.25], ["Ir", "8h", 0.184, 0.684, 0], ["Si", "4b", 0, 0.5, 0.25]], "relaxed_in": "r²SCAN", "starting_structure": "a calculated one from the Materials Project"}, "values": {"replaces": "Si", "heat_of_solution_from_its_element_eV": -0.6, "chemical_potential_of_the_replaced_atom_for_that_heat_from_its_element_eV": -1.7, "heat_of_solution_at_saturation_eV": 0.26, "change_of_volume_Å3_per_solute_atom": 2.3}, "ground_state": {"method": "r²SCAN", "program": "dft", "energy_above_hull_meV_per_atom": 29, "magnetic_order": "none"}, "notes_on_the_results": {"notes": ["Its heat of solution on Si is −0.60 eV, counted from α-Ga (space group Cmce), so dissolving it gives off heat. By these energies the host lies above a mixture of other phases, and so can't grow in equilibrium. The conditions that those would set stand in for its growth, with a chemical potential, counted from the element at 0 K, of −1.70 eV for Si. The heat would be −0.49 eV on Ir1 and 0.16 eV on Ir2. At saturation the heat on Si is 0.26 eV, with chemical potentials, counted from the elements at 0 K, of −0.86 eV for Ga and −1.70 eV for Si, in equilibrium with elemental Ir, solid Ir₃Si₂ (structure by analogy) and solid IrGa from the Materials Project. That heat depends on how stable solid Ir₃Si₂ really is, for which only a predicted structure was used. The higher the heat at saturation, the less dissolves. The host lies 29 meV per atom above its competing phases of other formulas, and is taken as level with them for the chemical potentials, which is a convention: setting them by the host and some of those phases could move a heat by many times that much.", "With the Ga on Si, relaxing moves the nearest atoms: 8 Ir by 0.04 Å outwards on average. The Ga stays on the site, and as nearest neighbours has 8 Ir at 2.47 to 2.65 Å. By the cell's stress and the host's bulk modulus, each atom of Ga would swell the crystal by 2.3 Å³, or 16% of a mean atom's volume. This state has no moments, and no run started with one on the solute.", "On Ir1 the Ga would change the volume by +1.0 Å³, and has 8 Ir at 2.72 Å and 4 Si at 2.76 Å. On Ir2 it would change the volume by +0.5 Å³, and has 4 Si at 2.59 to 3.00 Å and 9 Ir at 2.61 to 2.80 Å.", "No site between the atoms was calculated. Each cell was relaxed again after the Ga had been pushed 0.3 Å off its place, so that no symmetry could hold it. That gained no more than 0.02 eV. A lower form may still have been missed. Zero-point motion and the entropy of vibrations are left out."]}, "run_times": {"this_property": ["Choice of a supercell: 4 s on 16 vCPUs (AMD EPYC).", "r²SCAN single point (8 atoms, 1,600 k-points): 16 s on 4 vCPUs (AMD EPYC).", "r²SCAN single point, 2 runs (8 atoms, 1,600 k-points): 17 to 18 s each on 4 vCPUs (AMD EPYC).", "r²SCAN single point, 6 runs (64 atoms): from 38 s (16 k-points, spin-polarised) to 2.8 min (200 k-points) on 16 vCPUs (AMD EPYC), summing to 8.1 min.", "r²SCAN relaxation in a fixed cell, 9 runs (64 atoms, 16 k-points): from 25 s (5 steps) to 70 s (6 steps) on 16 vCPUs (AMD EPYC), summing to 6.0 min.", "Together these used 3.8 vCPU-hours.", "Its runs, timed or not, include those on the perfect crystal, but not any shared ones behind its elements' energies and its competing phases."]}}